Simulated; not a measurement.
{"formula": "PbBrF", "space_group": "P4/nmm", "property": "relaxed structure and ground state", "method": {"name": "optB86b-vdW", "program": "VASP 6.6.1", "in_general": "The crystal is relaxed with density functional theory in VASP, a plane-wave PAW code, using optB86b-vdW, a nonlocal van der Waals functional, with spin. DFT starts from a learned potential's guess (PET-MAD or PET-OMat) where that lies near the starting structure, and from the starting structure too where the guess goes far. A few collinear magnetic orders are tried wherever a moment survives, and the relaxation keeps the starting symmetry unless such an order lowers it. All this is at 0 K, for perfectly ordered crystals, without zero-point energy, spin–orbit coupling or a Hubbard U. VASP gives the energies, forces and stresses, and our own optimiser moves the atoms and the cell, with the stress corrected for the finite cutoff.", "caveats": ["Spin–orbit coupling, which is left out, may narrow this gap. In our tests on 186 insulators with lead, pooled over methods from PBE and r²SCAN to hybrids and G₀W₀, it took 0.3 eV off the gap in the median, and up to 1.4."]}, "structure": {"origin_choice": 2, "cell": {"a": 4.187, "c": 7.597}, "sites": [["Pb", "2c", 0.25, 0.25, 0.1938], ["Br", "2c", 0.25, 0.25, 0.6476], ["F", "2a", 0.75, 0.25, 0]], "relaxed_in": "optB86b-vdW", "starting_structure": "a measured one from the Crystallography Open Database", "before_relaxation": {"space_group": "P4/nmm", "origin_choice": 2, "cell": {"a": 4.18, "c": 7.59}, "sites": [["Pb", "2c", 0.25, 0.25, 0.195], ["Br", "2c", 0.25, 0.25, 0.65], ["F", "2a", 0.75, 0.25, 0]]}}, "values": {"volume_Å3_per_atom": 22.19, "density_g_per_cm3": 7.63, "formation_energy_eV_per_atom": -1.743, "band_gap_eV": 2.56, "least_direct_gap_eV": 2.56, "magnetic_order": "none"}, "measured": ["Measured at an unlisted temperature: a = 4.180 Å and c = 7.590 Å (Bannister, Mineralogical Magazine and Journal of the Mineralogical Society, 1935; COD 9011785). Cells that old were often given in kX units, and so may be 0.2% too short. The relaxed volume is 0.4% larger. In the measured cell, the relaxed fractional coordinates put every atom within 0.02 Å of its measured place."], "notes_on_the_results": {"notes": ["Relaxed PbBrF: space group P4/nmm, 6 atoms in the primitive cell, 22.19 Å³ per atom, 7.63 g/cm³", "Neighbours: Pb has 4 F at 2.56 Å and 5 Br (4 at 3.20 and 1 at 3.45 Å). Br has 5 Pb (4 at 3.20 and 1 at 3.45 Å). F has 4 Pb at 2.56 Å.", "Formation energy: −1.743 eV per atom, from fcc Pb (space group Fm-3m), solid Br₂ (space group Cmce) and F₂ molecules.", "Magnetism: no moments survive from a start with parallel spins.", "Band gap (optB86b-vdW): 2.56 eV, direct, at Z. Spin–orbit coupling, which is left out, may narrow this gap. In our tests on 186 insulators with lead, pooled over methods from PBE and r²SCAN to hybrids and G₀W₀, it took 0.3 eV off the gap in the median, and up to 1.4."]}, "run_times": {"this_calculation": ["VASP, optB86b-vdW single point (6 atoms, 36 k-points, spin-polarised, light settings): 21 s on 16 vCPUs (AMD EPYC).", "The learned potential PET-OMat, finite-difference Hessian to precondition DFT's relaxation, 2 runs (6 atoms): 9 to 11 s each on 4 vCPUs (AMD EPYC).", "VASP, optB86b-vdW relaxation, 2 runs (6 atoms): 93 s (36 k-points, 4 steps) and 1.9 min (150 k-points, 3 steps) on 16 vCPUs (AMD EPYC).", "VASP, optB86b-vdW single point with band energies (6 atoms, 64 k-points, bands at 87 k-points): 71 s on 16 vCPUs (AMD EPYC).", "Together these used 80 vCPU-minutes."]}}